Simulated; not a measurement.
{"formula": "RhPt5In2", "space_group": "Pbam", "property": "plasma frequency and Fermi velocity", "method": {"name": "r²SCAN", "program": "The DFT code and BoltzTraP2 26.3.1", "known_error": "In our tests on 28 metals, its plasma frequencies missed the measured ones by 13% in the median and were mostly too high, most of all in the magnets Fe and FeSn, at 1.7 and 2.6 times the measured."}, "notes": ["BoltzTraP2 interpolated the bands from 6616 irreducible k-points. The sums over the Fermi surface are at 300 K, without spin–orbit coupling. The plasma frequency is Drude's, unscreened. All electrons are taken to have one mean free path λ, which isn't calculated. Correlations that make electrons heavier are left out."], "values": {"plasma_frequency_eV": 4.48, "rms_fermi_velocity_1e5_m_per_s": 3.79, "resistivity_times_mean_free_path_1e-16_ohm_m2": 10.4, "lowest_plasma_frequency_eV": 4.33, "highest_plasma_frequency_eV": 4.57, "resistivity_times_mean_free_path_along_best_axis_1e-16_ohm_m2": 10.0, "resistivity_times_mean_free_path_along_worst_axis_1e-16_ohm_m2": 11.2}, "structure": {"cell": {"a": 5.672, "b": 11.345, "c": 3.977}, "sites": [["Rh", "2a", 0, 0, 0], ["Pt", "2c", 0, 0.5, 0], ["Pt", "4g", 0.0068, 0.2494, 0], ["Pt", "4h", 0.2463, 0.6236, 0.5], ["In", "4h", 0.2426, 0.8762, 0.5]], "relaxed_in": "r²SCAN", "starting_structure": "a calculated one from the Alexandria database"}, "ground_state": {"method": "r²SCAN", "program": "dft", "energy_above_hull_meV_per_atom": 16, "magnetic_order": "none"}, "notes_on_the_results": {"notes": ["The plasma frequency is 4.57 eV along b, 4.53 along a and 4.33 along c, with a root mean square of 4.48. On their own k-mesh, these sums have 0.85 states per eV and atom at the Fermi level.", "The resistivity times λ is 10.0 × 10⁻¹⁶ Ω m² along a, 10.2 along b and 11.2 along c, with a harmonic mean of 10.4."]}, "run_times": {"this_property": ["r²SCAN single point with band energies, 24 runs (16 atoms, 180 k-points): from 19 s (bands at 64 k-points) to 60 s (bands at 662 k-points) on 16 vCPUs, summing to 17 min.", "BoltzTraP2, band interpolation and Boltzmann transport, 5 runs (16 atoms): from 3 s (10 bands, 64 irreducible k-points) to 38 s (11 bands, 2,448 irreducible k-points) on 4 vCPUs (AMD EPYC), summing to 57 s.", "BoltzTraP2, band interpolation and Boltzmann transport (16 atoms, 11 bands, 6,616 irreducible k-points): 2.6 min on 32 vCPUs (AMD EPYC).", "Together these used 5.9 vCPU-hours."]}}